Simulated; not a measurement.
{"formula": "BiCdIrO6", "space_group": "P-31c", "property": "effective masses", "method": {"name": "r²SCAN without spin–orbit coupling or phonons, as the bare bands' conductivity masses, averaged over each edge's carriers at 300 K", "program": "The DFT code and BoltzTraP2 26.3.1", "known_error": "We have no test on magnets, whose masses depend strongly on the functional."}, "notes": ["A carrier's mass is the harmonic mean over directions.", "The distance to the next band is the least at one k-point, among the states within 0.1 eV of the edge.", "The moments are held in their order, which a real crystal may have lost at 300 K. Another order, even of nearly the same energy, can halve or double a heavy mass.", "Values are capped at 50 mₑ. A heavier mass is only rough, and the interpolation's noise can make it far too light.", "Coordinates of k are in the reciprocal axes of the conventional cell.", "The remaining notes are on the crystal's structure and ground state.", "The ground state's two gaps alone don't show whether spin–orbit coupling has inverted the bands.", "With spin–orbit coupling a gap in r²SCAN is usually too narrow, unless the bands are inverted, so it needn't be nearer the real one than the gap without.", "The magnetic orders were compared without spin–orbit coupling, which is strong on Ir, and can change which is lowest.", "r²SCAN can choose the wrong magnetic order, or give one to a crystal that really has none."], "caution": "Some of these results are doubtful; see the notes after them.", "values": {"electron_mass_mₑ": 0.89, "electron_masses_by_direction_mₑ": {"in the ab plane": 0.6, "along c": "over 50"}, "electron_density_of_states_mass_mₑ": 5.7, "effective_density_of_conduction_states_at_300_K_per_cm3": 3.5e+20, "conduction_bottom_at": "near k = (0.14, 0.14, 0.31)", "distance_to_the_next_conduction_band_of_its_spin_eV": 0.17, "hole_mass_mₑ": 1.5, "hole_masses_by_direction_mₑ": {"in the ab plane": 1.1, "along c": 6.6}, "hole_density_of_states_mass_mₑ": 2.7, "effective_density_of_valence_states_at_300_K_per_cm3": 1.1e+20, "valence_top_at": "near k = (0.66, −0.33, 0.41)", "distance_to_the_next_valence_band_of_its_spin_eV": 0.03}, "structure": {"cell": {"a": 5.466, "c": 9.178}, "sites": [["Bi", "2c", "1/3", "2/3", 0.25], ["Cd", "2b", 0, 0, 0], ["Ir", "2d", "2/3", "1/3", 0.25], ["O", "12i", 0.0348, 0.3752, 0.6341]], "relaxed_in": "r²SCAN", "starting_structure": "a calculated one from the Alexandria database"}, "ground_state": {"method": "r²SCAN", "program": "dft", "energy_above_hull_meV_per_atom": 36, "magnetic_order": "antiferromagnetic"}, "notes_on_the_results": {"notes": ["Spin–orbit coupling, which is left out, takes much of r²SCAN's gap, so the real masses may be far from these, and even several times lighter.", "Electrons, whose edge lies at a point near k = (0.14, 0.14, 0.31): 0.60 mₑ in the ab plane and 84 along c, with a harmonic mean of 0.89. Their density-of-states mass, with all bands and valleys, is 5.74 mₑ. At the edge's own wavevector, the next band of its spin lies 0.41 eV higher. Among the states within 0.1 eV of the edge, that vertical distance falls to about 0.17 eV.", "The gap of these bands, 0.38 eV, is well under HSE06's, 0.82, but HSE06 can overstate the gaps of such compounds, so either may be the nearer.", "The real crystal may be a metal, without these band edges.", "The remaining notes are on the crystal's structure and ground state.", "Without a U, the gap in r²SCAN of a compound with moments on an open d shell can be several times too narrow."]}, "run_times": {"this_property": ["r²SCAN single point with band energies, 7 runs (18 atoms, 196 k-points, spin-polarised): from 24 s (bands at 246 k-points) to 1.9 min (bands at 320 k-points) on 16 vCPUs, summing to 6.0 min.", "BoltzTraP2, band interpolation and Boltzmann transport (18 atoms, 10 bands, 586 irreducible k-points): 38 s on 4 vCPUs (Intel Xeon).", "Together these used 99 vCPU-minutes."]}}